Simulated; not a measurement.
{"material": "Two layers of BN, parallel, at +4% biaxial strain", "series": ["Two layers of BN, parallel: the biaxial strain changes"], "method": "Plane-wave PAW DFT in VASP, with static nuclei and a dipole correction, for a free-standing stack. It's relaxed in r²SCAN+rVV10 at 550 eV and 15×15 k-points, and again in each of rev-vdW-DF2, optB86b-vdW and LDA, on that method's own lattice. The lattice is the lone layer's, with the stated strain (positive is tensile). HSE06-D3(BJ) gives single points on the r²SCAN+rVV10 structures, at 450 eV and 12×12 k-points. Levels are generalised Kohn–Sham ones, on the mesh and the lines of symmetry, or for HSE06 on its mesh and at the main method's edges and valleys. Spin–orbit coupling is left out unless it's named, and starts with spin were tried in r²SCAN+rVV10. Each layer's type of structure is assumed, and it may never have been made in that form. The whole upper layer is shifted along the cell's long diagonal, and at each shift only its mean place in the plane is held. Each stacking keeps its symmetry, which in the hollows is threefold. Barriers and stresses are read from a Fourier series through those energies and slopes. Real bilayers switch by moving their walls, so the barrier gives no coercive field. The FFT grids are set by hand, so that compared runs share them, and VASP warns wherever one is under its accurate size.", "definitions": "In the eclipsed stacking the facing anions lie over each other, and the hollow ones are a third and two thirds of the cell's long diagonal from it. A stacking's letters are its planes' sites from the bottom, with capitals for the anions and a space between layers. Two layers are parallel if the sites run the same way from the first plane of each to its second. The binding energy is against the layers alone on the same lattice, per area of one interface, and a spacing is between the facing planes of atoms. The potential's step is the electrostatic potential in the vacuum above less that below, and so is positive where the dipole points up. An electron's vacuum level is that much higher below than above. The polarisation is the dipole per area, which is ε₀ times the step. The moved electrons are those that cross the middle of a gap as the layers are put together.", "known_errors": ["Against measurements, r²SCAN+rVV10's mean absolute error, as a share of their mean, is 16% for the steps of BN's and four dichalcogenides' parallel stacks of 2 to 6 layers (chiefly Wang et al., arXiv:2108.07659, and Cao et al., arXiv:2407.20303; 14 values, mostly too low; 18% in changes between like cases, with 13 of 16 the right way; mark met); 2.8% for a BN bilayer's steps up to 1.7 GPa (arXiv:2609.30491; 5 values, mostly too high; 13% in changes between like cases, with 10 of 10 the right way; mark met); 6% for the splittings at K between the layers of WSe₂ (2 values; 36% in changes between like cases, with 1 of 1 the right way; mark met); 7% for bilayers' shear modes (10 values, mostly too low; 29% in changes between like cases, with 4 of 4 the right way; mark met); 6% for their breathing modes (7 values, mostly too low; 48% in changes between like cases, with 5 of 5 the right way; mark met); 51% for a shear wall's width in WS₂ (Weston et al., arXiv:1911.12664, who don't define it; 1 value, too high; mark missed); 0.3% for hexagonal layers' lattice constants, against their bulk crystals' (11 values, mostly too high; 2.2% in changes between like cases, with 53 of 53 the right way; mark met); 1.6% for the distances between layers' middles, against their bulk crystals' (13 values, mostly too high; 3.4% in changes between like cases, with 67 of 67 the right way; mark met). The marks are our own, and were set beforehand.", "Barriers and binding energies weren't checked against measurements. In an early sample of these bilayers, the bridge's energy differs from the RPA's by 6% (40 cases, and 30% at worst) in r²SCAN+rVV10, and by 77% (40 cases, mostly above, and 124% at worst) in HSE06-D3(BJ). Neither the RPA nor HSE06-D3(BJ) has its own spacings, on which that energy depends steeply.", "The LDA has no long-range dispersion. Its binding energies in an early sample of bilayers differ from r²SCAN+rVV10's by 34% (144 cases, mostly below, and 50% at worst).", "In an early sample, Quantum ESPRESSO differs from VASP by 7% (47 cases, mostly below, and at worst −9.9 against +1.9 mV) in the step, and 11% (56 cases, mostly below, and 18% at worst) in the bridge's energy. Each such percentage is the sum of the differences' sizes over the sum of the values'. A later case can differ by more than the sample's worst.", "A Janus layer's own step differs between the codes through Quantum ESPRESSO's potentials, which were made for PBE. In one MoSSe layer its step is 11% under VASP's with PseudoDojo's and 5% over with SG15's, while harder potentials move VASP's by under 2%.", "Band edges and gaps weren't checked against measurements. These methods' gaps, HSE06's included, are usually under a free layer's quasiparticle gap."], "layers_from_the_bottom": [{"layer": "BN", "structure": "a flat honeycomb", "r²SCAN+rVV10": {"own_lattice_constant_A": 2.498, "strain_percent": 4.0, "size_of_its_own_step_V": 0.0}}], "symmetry": "The two hollow stackings are each other's mirror images, with the same energy and opposite dipoles. So only the first is listed, and the bridge and the eclipsed stacking have no vertical dipole.", "lattice_constant_A": {"r²SCAN+rVV10": 2.598, "rev-vdW-DF2": 2.609, "optB86b-vdW": 2.611, "LDA": 2.589}, "binding_energy_in_the_lower_hollow_meV_per_A2": {"r²SCAN+rVV10": 18.79, "LDA": 10.37}, "stackings": {"first hollow": {"sites": "Ab Bc", "spacing_A": {"r²SCAN+rVV10": 3.294, "rev-vdW-DF2": 3.284, "optB86b-vdW": 3.265, "LDA": 3.211}, "potential's_step_mV": {"r²SCAN+rVV10": 141.6, "rev-vdW-DF2": 163.2, "optB86b-vdW": 170.8, "LDA": 189.3, "HSE06-D3(BJ)": 134.7}, "upward_force_left_on_the_upper_layer_eV_per_A_per_cell": {"HSE06-D3(BJ)": 0.021}, "electrons_moved_up_1e12_per_cm2": {"r²SCAN+rVV10": [-3.63]}, "rise_of_the_mean_potential_at_the_atoms_between_the_layers_mV": {"r²SCAN+rVV10": 137.7, "rev-vdW-DF2": 158.1, "rev-vdW-DF2 with spin–orbit coupling": 158.1, "optB86b-vdW": 165.6, "LDA": 183.7, "HSE06": 130.9}, "shear_mode_of_rigid_layers_per_cm": {"r²SCAN+rVV10": 38.3, "rev-vdW-DF2": 36.8, "optB86b-vdW": 37.9, "LDA": 39.9}, "breathing_mode_of_rigid_layers_per_cm": {"r²SCAN+rVV10": 87.2, "rev-vdW-DF2": 85.4, "optB86b-vdW": 87.8, "LDA": 83.0}, "gap_eV": {"r²SCAN+rVV10": 4.853, "rev-vdW-DF2": 4.205, "rev-vdW-DF2 with spin–orbit coupling": 4.205, "optB86b-vdW": 4.199, "LDA": 4.087, "HSE06": 5.569}, "valence_and_conduction_edges_against_the_vacuum_above_eV": {"r²SCAN+rVV10": [-6.096, -1.243], "rev-vdW-DF2": [-6.016, -1.812], "rev-vdW-DF2 with spin–orbit coupling": [-6.016, -1.812], "optB86b-vdW": [-5.978, -1.779], "LDA": [-6.1, -2.012], "HSE06": [-6.633, -1.063]}, "their_places": {"r²SCAN+rVV10": ["K, with 100% and 0% on the layers from the bottom", "M, with 35% and 65% on the layers from the bottom"], "rev-vdW-DF2 with spin–orbit coupling": ["K, with 100% and 0% on the layers from the bottom", "K, with 0% and 100% on the layers from the bottom"], "HSE06": ["K, with 100% and 0% on the layers from the bottom", "M, with 37% and 63% on the layers from the bottom"]}}, "bridge": {"sites": "midway between the hollows", "energy_over_the_first_hollow_meV_per_cell": {"r²SCAN+rVV10": 5.38, "LDA": 5.71, "HSE06-D3(BJ)": 4.16}, "spacing_A": {"r²SCAN+rVV10": 3.34, "LDA": 3.268}, "upward_force_left_on_the_upper_layer_eV_per_A_per_cell": {"HSE06-D3(BJ)": 0.021}}, "eclipsed": {"sites": "Ab Ab", "energy_over_the_first_hollow_meV_per_cell": {"r²SCAN+rVV10": 32.62, "rev-vdW-DF2": 30.14, "optB86b-vdW": 32.11, "LDA": 31.22, "HSE06-D3(BJ)": 24.23}, "spacing_A": {"r²SCAN+rVV10": 3.622, "rev-vdW-DF2": 3.604, "optB86b-vdW": 3.585, "LDA": 3.621}, "upward_force_left_on_the_upper_layer_eV_per_A_per_cell": {"HSE06-D3(BJ)": 0.016}}}, "sliding_between_the_hollows": {"change_in_the_step_from_the_first_to_the_second_mV": {"r²SCAN+rVV10": -283.2, "rev-vdW-DF2": -326.3, "optB86b-vdW": -341.7, "LDA": -378.5, "HSE06-D3(BJ)": -269.4}, "half_the_change_in_polarisation_pC_per_m": {"r²SCAN+rVV10": 1.254, "rev-vdW-DF2": 1.445, "optB86b-vdW": 1.513, "LDA": 1.676, "HSE06-D3(BJ)": 1.193}, "methods_agree_on_that_change's_sign": "yes", "barrier_from_the_lower_hollow_meV_per_cell": {"r²SCAN+rVV10": 5.38, "LDA": 5.71}, "barrier_from_the_lower_hollow_meV_per_A2": {"r²SCAN+rVV10": 0.92, "LDA": 0.983}, "largest_shear_stress_out_of_the_lower_hollow_MPa": {"r²SCAN+rVV10": 306.0, "rev-vdW-DF2": 280.0, "optB86b-vdW": 297.0, "LDA": 329.0}}, "lone_wall_between_opposite_domains": {"model": "These are worked out from each method's sliding curve and the layer's stiffness, by the continuum Frenkel–Kontorova model of two flat sheets that share the strain, and not from a cell with a wall in it. A shear wall runs along the slip, and a tensile one across it. The width is the slip over its steepest gradient.", "layer's_C11_and_C12_N_per_m": {"r²SCAN+rVV10": [232.9, 25.3], "rev-vdW-DF2": [221.4, 25.2], "optB86b-vdW": [220.9, 25.2], "LDA": [229.6, 29.3]}, "shear_wall's_energy_eV_per_nm": {"r²SCAN+rVV10": 0.765, "rev-vdW-DF2": 0.716, "optB86b-vdW": 0.737, "LDA": 0.775}, "shear_wall's_width_nm": {"r²SCAN+rVV10": 6.29, "rev-vdW-DF2": 6.41, "optB86b-vdW": 6.21, "LDA": 5.96}, "tensile_wall's_energy_eV_per_nm": {"r²SCAN+rVV10": 1.145, "rev-vdW-DF2": 1.076, "optB86b-vdW": 1.108, "LDA": 1.174}, "tensile_wall's_width_nm": {"r²SCAN+rVV10": 9.42, "rev-vdW-DF2": 9.63, "optB86b-vdW": 9.33, "LDA": 9.02}}, "r²SCAN+rVV10_along_the_long_diagonal": {"shift_from_the_eclipsed_stacking_A": [0.0, 0.75, 1.5, 1.875, 2.25], "energy_meV_per_cell": [32.62, 18.25, 0.0, 2.97, 5.38], "spacing_A": [3.622, 3.463, 3.294, 3.319, 3.34], "potential's_step_mV": [0.0, 31.9, 141.6, 96.1, 0.0]}, "r²SCAN+rVV10_structure_in_the_first_hollow": {"cell_A": [[2.2498, -1.2989, 0.0], [2.2498, 1.2989, 0.0], [0.0, 0.0, 18.0]], "fractional_positions": {"N": "0.0000 0.0000 0.4084; 0.3333 0.3333 0.5915", "B": "0.3333 0.3333 0.4086; 0.6667 0.6667 0.5914"}}, "run_times": ["r²SCAN+rVV10 relaxation in VASP, 8 runs (2 to 4 atoms): 33 to 273 s each on 8 vCPUs (AMD EPYC).", "r²SCAN+rVV10 relaxation in VASP, 4 runs (4 atoms): 150 to 390 s each on 16 vCPUs (AMD EPYC, Intel Xeon).", "r²SCAN+rVV10 single point and bands in VASP (4 atoms): 104 s on 16 vCPUs (AMD EPYC).", "r²SCAN+rVV10 single points in VASP (4 atoms): 841 s on 8 vCPUs (AMD EPYC).", "rev-vdW-DF2 relaxation in VASP, 10 runs (2 to 4 atoms): 17 to 430 s each on 8 vCPUs (AMD EPYC, Intel Xeon).", "rev-vdW-DF2 single point and bands in VASP (4 atoms): 58 s on 8 vCPUs (AMD EPYC).", "rev-vdW-DF2 single point and bands with spin–orbit coupling in VASP (4 atoms): 122 s on 16 vCPUs (AMD EPYC).", "rev-vdW-DF2 single points in VASP (4 atoms): 188 s on 8 vCPUs (Intel Xeon).", "optB86b-vdW relaxation in VASP, 10 runs (2 to 4 atoms): 14 to 365 s each on 8 vCPUs (AMD EPYC, Intel Xeon).", "optB86b-vdW single point and bands in VASP (4 atoms): 62 s on 8 vCPUs (Intel Xeon).", "optB86b-vdW single points in VASP (4 atoms): 181 s on 8 vCPUs (Intel Xeon).", "LDA relaxation in VASP, 10 runs (2 to 4 atoms): 14 to 200 s each on 8 vCPUs (AMD EPYC, Intel Xeon).", "LDA single point and bands in VASP (4 atoms): 41 s on 8 vCPUs (Intel Xeon).", "LDA single points in VASP (4 atoms): 112 s on 8 vCPUs (Intel Xeon).", "HSE06-D3(BJ) single point in VASP, 3 runs (4 atoms): 109 to 192 s each on 32 vCPUs (AMD EPYC).", "r²SCAN+rVV10 single points with spin in VASP (4 atoms): 253 s on 8 vCPUs (AMD EPYC).", "r²SCAN+rVV10 single points of the layers, together and alone, in VASP (4 atoms): 152 s on 8 vCPUs (Intel Xeon)."]}